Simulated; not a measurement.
{"material": "amorphous Mo₅₀Si₃₂Ta₁₈", "nominal_atomic_percent": {"Mo": 50.0, "Si": 32.0, "Ta": 18.0}, "how_its_cells_were_made": "The learned potential PET-MAD-S 1.6 cooled 6 melts of about 100 atoms (starting temperature 2600 to 2900 K) at 29 to 32 K/ps, with its pressure corrected to DFT's, to 45% of their starting temperature, and then to 300 K in a few ps. VASP, in r²SCAN at one k-point, without spin, then relaxed each glass's atoms and volume at 0 K. So fast a quench leaves more disorder than a real glass has, and the composition may really crystallise or unmix.", "cell": "Number 6 of 6. One cell's values scatter about the glass's.", "atoms_in_the_cell": {"Mo": 50, "Si": 32, "Ta": 18}, "structure": {"method": "A learned potential's quench, relaxed in r²SCAN by VASP.", "cubic_cell_side_angstrom": 11.542, "positions_angstrom": {"Mo": [[3.9, 5.05, 5.86], [2.93, 11.23, 4.8], [10.05, 7.19, 7.68], [0.65, 10.55, 5.85], [2.9, 1.06, 2.04], [9.14, 6.86, 0.77], [5.0, 0.6, 3.57], [3.21, 8.66, 5.25], [3.9, 7.11, 9.95], [6.03, 3.13, 4.39], [0.01, 3.1, 3.57], [8.93, 9.95, 8.8], [6.3, 1.29, 7.73], [2.66, 6.86, 3.17], [1.59, 2.01, 9.51], [4.29, 1.84, 6.07], [10.47, 9.41, 3.55], [1.48, 3.41, 6.73], [5.45, 5.99, 8.02], [6.35, 10.15, 1.82], [11.1, 5.69, 10.18], [0.72, 10.84, 9.5], [10.47, 5.22, 5.49], [3.99, 0.13, 9.17], [2.05, 9.0, 11.08], [0.08, 6.58, 3.28], [0.5, 10.52, 1.05], [7.43, 7.82, 6.94], [0.64, 7.86, 5.87], [7.02, 0.63, 5.32], [2.13, 4.13, 2.1], [8.9, 3.28, 3.93], [4.95, 8.87, 7.69], [9.25, 2.34, 0.94], [1.16, 7.59, 9.0], [5.93, 9.55, 4.76], [8.26, 3.05, 6.49], [6.99, 3.95, 9.05], [2.31, 5.02, 9.11], [10.93, 2.78, 10.3], [0.82, 0.22, 3.3], [8.46, 1.8, 9.57], [1.56, 6.47, 0.32], [4.66, 9.65, 10.77], [6.24, 7.56, 0.56], [5.08, 0.51, 0.64], [3.5, 2.62, 11.28], [5.25, 7.42, 3.08], [7.77, 9.51, 11.13], [6.65, 2.99, 0.2]], "Si": [[8.93, 4.32, 10.9], [6.47, 10.92, 9.43], [1.52, 5.04, 4.69], [5.89, 3.77, 6.78], [1.38, 4.06, 11.24], [6.77, 5.41, 11.2], [0.88, 1.45, 5.37], [3.7, 7.75, 0.94], [4.69, 10.99, 6.52], [6.95, 10.29, 7.07], [0.02, 8.08, 1.34], [6.31, 8.07, 9.52], [3.04, 7.01, 7.37], [8.07, 5.47, 7.31], [2.56, 0.05, 11.28], [0.51, 5.66, 7.49], [4.72, 4.61, 10.06], [9.25, 5.67, 3.15], [9.53, 7.42, 5.04], [9.55, 9.47, 1.24], [5.25, 7.25, 5.72], [4.86, 2.83, 2.06], [11.23, 9.34, 7.83], [10.14, 0.36, 2.16], [7.63, 0.49, 0.19], [10.63, 2.88, 5.98], [8.67, 0.57, 7.23], [4.5, 4.93, 3.43], [2.18, 0.78, 7.34], [5.59, 1.89, 9.95], [8.09, 10.65, 3.59], [1.39, 9.13, 3.53]], "Ta": [[9.85, 0.76, 4.74], [7.32, 1.49, 2.56], [10.83, 4.51, 1.28], [9.98, 4.14, 8.3], [3.65, 9.89, 2.31], [0.62, 1.8, 0.85], [9.34, 9.81, 5.98], [2.45, 9.62, 7.81], [11.04, 1.15, 7.83], [8.39, 6.66, 9.66], [7.17, 5.7, 4.92], [6.97, 4.75, 2.23], [10.62, 8.53, 10.46], [4.3, 5.28, 0.87], [10.09, 11.49, 10.93], [2.95, 2.74, 4.15], [3.84, 2.98, 8.31], [7.89, 8.09, 3.02]]}}, "density": {"method": "The volume that VASP's r²SCAN gave after the learned potential's quench.", "known_error": "Against 31 measured amorphous metals it was 3% high on average, and its root-mean-square error in a change was 9%.", "g_per_cm3": 9.67}, "resistivity": {"method": "Calculated by the Kubo–Greenwood formula, in r²SCAN without spin, by our plane-wave PAW DFT code, at 500 eV on a shifted 3×3×3 mesh. The formula's delta function is broadened to a half-width of 0.1 eV at 1/e of its height. The conductivity is averaged over the axes. The structure is VASP's relaxed one, with no thermal motion, so the temperature enters only by the Fermi function. Spin–orbit coupling, localisation beyond the cell, and a real sample's impurities, voids and surfaces are left out.", "known_error": "It narrowly missed our bar on 93 measured amorphous metals with under 40% of Mn, Fe and Co. It was about 10% low on average, and the root-mean-square error of the logarithm was 26% (32% among films), against 53% for one constant. By a split made afterwards, the 71 that are based on transition metals give 21% against 28%, with 83% of clearly different pairs in the right order, where our bar is 85%. All ten that measure over 300 µΩ cm came out at 0.4 to 0.7 of that. Only one of the 93 held nitrogen, and none was a boride or phosphide of an early transition metal.", "cautions": ["Some of these results are doubtful; see the notes after them."], "at_300_k_microohm_cm": 170.0, "at_other_broadenings_microohm_cm": {"0.05 eV": 180.0, "0.2 eV": 162.0, "0.4 eV": 152.0}, "notes_on_the_results": {"cautions": ["In this cell, the program found no broadening at which the conductivity is level at 300 K.", "Among the checked alloys that were calculated at 100 to 200 µΩ cm, one constant did as well as this method (22%), so a small difference from another such alloy may not be real."]}}, "density_of_states": {"method": "Our sums over the same levels, in r²SCAN without spin, by our plane-wave PAW DFT code, each broadened by exp(−x²/s²) with s = 0.15 eV, and counting both spins.", "known_error": "It wasn't checked against measurements. A measured Sommerfeld coefficient is larger than the bare one, by the electrons' coupling to vibrations and spins.", "at_the_fermi_level_per_ev_and_atom": 0.58}, "run_times": ["r²SCAN ground state and Kubo–Greenwood sums in our DFT code (100 atoms): 162 s on 16 vCPUs (AMD EPYC)."]}